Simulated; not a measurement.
{"formula": "La5Ir2Ge5", "space_group": "C2/m", "property": "plasma frequency and Fermi velocity", "method": {"name": "r²SCAN", "program": "The DFT code and BoltzTraP2 26.3.1", "known_error": "In our tests on 28 metals, its plasma frequencies missed the measured ones by 13% in the median and were mostly too high, most of all in the magnets Fe and FeSn, at 1.7 and 2.6 times the measured."}, "notes": ["BoltzTraP2 interpolated the bands from 518 irreducible k-points. The sums over the Fermi surface are at 300 K, without spin–orbit coupling. The plasma frequency is Drude's, unscreened. All electrons are taken to have one mean free path λ, which isn't calculated. Correlations that make electrons heavier are left out."], "structure": {"cell": {"a": 15.628, "b": 4.296, "c": 11.43, "beta": 128.38}, "sites": [["La", "2a", 0, 0, 0], ["La", "4i", 0.3009, 0, 0.4119], ["La", "4i", 0.3778, 0, 0.1863], ["Ir", "4i", 0.3843, 0, 0.7294], ["Ge", "2c", 0, 0, 0.5], ["Ge", "4i", 0.0557, 0, 0.3157], ["Ge", "4i", 0.3015, 0, 0.859]], "relaxed_in": "r²SCAN", "starting_structure": "a calculated one from the Alexandria database"}, "values": {"plasma_frequency_eV": 2.38, "rms_fermi_velocity_1e5_m_per_s": 3.38, "resistivity_times_mean_free_path_1e-16_ohm_m2": 31.4, "lowest_plasma_frequency_eV": 1.8, "highest_plasma_frequency_eV": 2.88, "resistivity_times_mean_free_path_along_best_axis_1e-16_ohm_m2": 22.7, "resistivity_times_mean_free_path_along_worst_axis_1e-16_ohm_m2": 48.6}, "ground_state": {"method": "r²SCAN", "program": "dft", "energy_above_hull_meV_per_atom": 84, "magnetic_order": "none"}, "notes_on_the_results": {"notes": ["The plasma frequency is 2.88 eV along b, 2.33 at 19° from the normal to the ab plane and 1.80 at 19° from a, with a root mean square of 2.38. On their own k-mesh, these sums have 0.48 states per eV and atom at the Fermi level.", "The resistivity times λ is 22.7 × 10⁻¹⁶ Ω m² along b, 32.3 at 22° from the normal to the ab plane and 48.6 along [10−1], with a harmonic mean of 31.4."]}, "run_times": {"this_property": ["r²SCAN single point with band energies, 5 runs (12 atoms, 180 k-points): from 15 s to 71 s (both of those: bands at 320 k-points) on 16 vCPUs, summing to 3.7 min.", "BoltzTraP2, band interpolation and Boltzmann transport, 3 runs (12 atoms, 9 bands): from 3 s (85 irreducible k-points) to 4 s (518 irreducible k-points) on 4 vCPUs (AMD EPYC), summing to 10 s.", "Together these used 60 vCPU-minutes."]}}